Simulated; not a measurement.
{"formula": "RbSn2(PO4)3", "space_group": "R-3", "property": "orbital make-up of the electronic states", "method": {"name": "r²SCAN, with Löwdin's projections of the states", "program": "our DFT code", "known_error": "In our tests on 61 crystals, our DFT code and VASP agreed within 0.05 eV on a centre and 1 point on a share nine times in ten, but another choice of orbitals often changes a share by 10 to 60% of itself, and typically moves a centre by 0.1 eV, or by 0.3 for an early metal's d and 0.7 for a metal's p."}, "notes": ["Our DFT code projects the states on free atoms' orbitals, made orthogonal by Löwdin's method, and our own script averages over energy, so counts and shares are approximate.", "A shell's centre is the mean energy of the middle 80% of its filled states, over all its element's atoms, and its marks are the means around their 10% and 90% points. Its count includes its share of the bonds, so a formally empty shell has one too.", "What a shell has below the lowest energy that is counted, as in the 2s bands of N, O and F, is left out, so its count can be short.", "Energies are from the valence-band top, and states are counted down to −12 eV, or −17 for Rb 4p and Sn 5s. A shell may have gaps between its marks, so its centre is a mean and needn't be a level. Weight in a distant band can pull a mark far out, and the centre too.", "The shares of the highest filled and the lowest empty state are means over any states that are degenerate with them. Those within 0.3 eV can differ, since a flatter band nearby can outweigh that state.", "These states are calculated without spin–orbit coupling, which would split Rb 4p and Sn 5p.", "The remaining notes are on the crystal's structure and ground state.", "The gap in r²SCAN is typically 20 to 30% too narrow, by our tests."], "caution": "Some of these results are doubtful; see the notes after them.", "structure": {"cell": {"a": 8.332, "c": 24.115}, "sites": [["Rb", "3a", 0, 0, 0], ["Rb", "3b", 0, 0, 0.5], ["Sn", "6c", 0, 0, 0.1493], ["Sn", "6c", 0, 0, 0.3443], ["P", "18f", 0.0017, 0.2894, 0.2505], ["O", "18f", 0.0299, 0.8265, 0.0955], ["O", "18f", 0.0392, 0.2174, 0.1965], ["O", "18f", 0.0743, 0.8557, 0.3964], ["O", "18f", 0.0896, 0.8593, 0.7042]], "relaxed_in": "r²SCAN", "starting_structure": "a measured one from the Crystallography Open Database"}, "values": {"filled_shells": {"Rb 4p": {"electrons_per_atom": 6.0, "centre_eV": -7.62, "lower_mark_eV": -7.9, "upper_mark_eV": -6.7}, "Sn 5s": {"electrons_per_atom": 0.6, "centre_eV": -8.06, "lower_mark_eV": -9.6, "upper_mark_eV": -3.6}, "Sn 5p": {"electrons_per_atom": 0.9, "centre_eV": -5.49, "lower_mark_eV": -8.0, "upper_mark_eV": -2.1}, "P 3p": {"electrons_per_atom": 1.1, "centre_eV": -4.81, "lower_mark_eV": -6.9, "upper_mark_eV": -2.3}, "O 2p": {"electrons_per_atom": 5.1, "centre_eV": -2.46, "lower_mark_eV": -6.6, "upper_mark_eV": -0.3}}, "shares_within_0.3_eV_of_the_valence_band_top_percent": {"O 2p": 98, "the rest": 2}, "shares_within_0.3_eV_of_the_conduction_band_bottom_percent": {"Sn 5s": 43, "O 2p": 14, "P 3p": 1, "the rest": 42}, "shares_of_the_highest_filled_state_percent": {"O 2p": 98, "the rest": 2}, "shares_of_the_lowest_empty_state_percent": {"Sn 5s": 42, "O 2p": 12, "the rest": 46}}, "ground_state": {"method": "r²SCAN", "program": "our DFT code", "energy_above_hull_meV_per_atom": 0, "magnetic_order": "none"}, "notes_on_the_results": {"notes": ["The highest energy at which Rb 4p holds most of the states is −7.26 eV, with no empty range between that and the next filled states.", "The rest of the states lies in shells that aren't named, such as most elements' outer s, or in no orbital, as between the atoms. At the conduction-band bottom it is so large that the named shells are a poor description. Most metals' empty p shells aren't projected on, so their neighbours' counts and shares take in part of that weight."]}, "run_times": {"this_property": ["Our DFT code, r²SCAN single point with density of states (36 atoms, 4×4×4 k-mesh, 8×8×8 k-mesh for the density of states): 58 s on 16 vCPUs (AMD EPYC)."]}}